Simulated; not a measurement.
{"series": "The ions of Mo(CO)₂₋ₙ(PF3)ₙ, in the gas", "what_changes": "the number of CO ligands that PF3 replaces, n", "about": "These values are gathered from the members' own records, and the series may have further members that aren't given here. A pair of members is compared in the methods that have both. The methods disagree on it if two put it in opposite orders, each by more than any stated margin, and it's otherwise too close to tell if one is within that margin. Signs are counted likewise. A percentage is null where the mean size is within the margin. Agreement between methods doesn't show that they're right.", "quantities": [{"quantity": "the vertical ionisation energy, in eV", "methods_and_checks": ["Single points in PySCF, in a triple-zeta basis with diffuse functions (quadruple zeta for CCSD(T)), on ωB97X-D3(BJ) structures, with a shared spin–orbit shift and, unless the value is vertical, zero-point energy. A member may never have been made. The check that follows covers only the members that are marked as within it. On 24 measured vertical ionisation energies of transition metals' compounds (d⁰ and d¹⁰ halides and oxides, metallocenes and two carbonyls), ωB97M-V is off by a mean of 0.22 eV (2.3%), which passes the limit of 5% that was set beforehand, as do its trends."], "members": [{"member": "Mo(CO)2", "note": "It's within the check. The singlet of Mo(CO)2 lies too close to its triplet to be sure of its spin.", "ωB97M-V": 7.27, "PBE0-D3(BJ)": 7.47, "r²SCAN-D4": 7.58, "B2GP-PLYP-D3(BJ)": 7.62, "CCSD(T)": 7.46}, {"member": "Mo(CO)(PF3)", "note": "The singlet of Mo(CO)(PF3) lies too close to its triplet to be sure of its spin.", "ωB97M-V": 7.44, "PBE0-D3(BJ)": 7.58, "r²SCAN-D4": 7.65, "B2GP-PLYP-D3(BJ)": 7.77, "CCSD(T)": 7.66}, {"member": "Mo(PF3)2", "note": "The singlet of Mo(PF3)2 lies too close to its triplet to be sure of its spin.", "ωB97M-V": 7.56, "PBE0-D3(BJ)": 7.62, "r²SCAN-D4": 7.63, "B2GP-PLYP-D3(BJ)": 7.84}], "agreement": {"margin": 0.05, "all methods": {"on_each_member's_sign": {"agree": 3, "disagree": 0}, "on_each_pair's_order": {"agree": 1, "disagree": 0, "too_close_to_tell": 2}}, "PBE0-D3(BJ) against ωB97M-V": {"on_each_member's_sign": {"agree": 3, "disagree": 0}, "on_each_pair's_order": {"agree": 2, "disagree": 0, "too_close_to_tell": 1}, "mean_difference": 0.133, "mean_absolute_difference_as_percent_of_the_mean_size": 1.8, "mean_absolute_difference_in_changes_between_members_as_percent_of_their_mean_size": 48.3}, "r²SCAN-D4 against ωB97M-V": {"on_each_member's_sign": {"agree": 3, "disagree": 0}, "on_each_pair's_order": {"agree": 1, "disagree": 0, "too_close_to_tell": 2}, "mean_difference": 0.197, "mean_absolute_difference_as_percent_of_the_mean_size": 2.6, "mean_absolute_difference_in_changes_between_members_as_percent_of_their_mean_size": 82.8}, "B2GP-PLYP-D3(BJ) against ωB97M-V": {"on_each_member's_sign": {"agree": 3, "disagree": 0}, "on_each_pair's_order": {"agree": 3, "disagree": 0}, "mean_difference": 0.32, "mean_absolute_difference_as_percent_of_the_mean_size": 4.3, "mean_absolute_difference_in_changes_between_members_as_percent_of_their_mean_size": 24.1}, "CCSD(T) against ωB97M-V": {"on_each_member's_sign": {"agree": 2, "disagree": 0}, "on_each_pair's_order": {"agree": 1, "disagree": 0}, "mean_difference": 0.205, "mean_absolute_difference_as_percent_of_the_mean_size": 2.8, "mean_absolute_difference_in_changes_between_members_as_percent_of_their_mean_size": 17.6}}}, {"quantity": "the adiabatic ionisation energy, in eV", "methods_and_checks": ["Single points in PySCF, in a triple-zeta basis with diffuse functions (quadruple zeta for CCSD(T)), on ωB97X-D3(BJ) structures, with a shared spin–orbit shift and, unless the value is vertical, zero-point energy. A member may never have been made. Each ion has the lowest form that any start reached. Other isomers weren't searched for, and may lie lower. The check that follows covers only the members that are marked as within it. On 23 measured adiabatic ionisation energies of transition metals' compounds (small oxides, carbonyls, Cp compounds and three monofluorides), ωB97M-V is off by a mean of 0.22 eV (2.9%), which passes the limit of 5% that was set beforehand, as do its trends."], "members": [{"member": "Mo(CO)2", "note": "It's within the check. CCSD(T) is unsure, since its triples move it by 0.76 eV for this value. The singlet of Mo(CO)2 lies too close to its triplet to be sure of its spin.", "ωB97M-V": 6.62, "PBE0-D3(BJ)": 7.08, "r²SCAN-D4": 7.32, "B2GP-PLYP-D3(BJ)": 7.12, "CCSD(T)": 6.81}, {"member": "Mo(CO)(PF3)", "note": "CCSD(T) is unsure, since its triples move it by 0.70 eV for this value. The singlet of Mo(CO)(PF3) lies too close to its triplet to be sure of its spin. Its own record has more doubts.", "ωB97M-V": 6.67, "PBE0-D3(BJ)": 6.94, "r²SCAN-D4": 7.15, "B2GP-PLYP-D3(BJ)": 7.07, "CCSD(T)": 6.81}, {"member": "Mo(PF3)2", "note": "The singlet of Mo(PF3)2 lies too close to its triplet to be sure of its spin. The quartet of Mo(PF3)2⁺ lies too close to its sextet to be sure of its spin.", "ωB97M-V": 6.66, "PBE0-D3(BJ)": 6.74, "r²SCAN-D4": 6.89, "B2GP-PLYP-D3(BJ)": 6.94}], "agreement": {"margin": 0.05, "all methods": {"on_each_member's_sign": {"agree": 3, "disagree": 0}, "on_each_pair's_order": {"agree": 0, "disagree": 0, "too_close_to_tell": 3}}, "PBE0-D3(BJ) against ωB97M-V": {"on_each_member's_sign": {"agree": 3, "disagree": 0}, "on_each_pair's_order": {"agree": 0, "disagree": 0, "too_close_to_tell": 3}, "mean_difference": 0.27, "mean_absolute_difference_as_percent_of_the_mean_size": 4.1, "mean_absolute_difference_in_changes_between_members_as_percent_of_their_mean_size": null}, "r²SCAN-D4 against ωB97M-V": {"on_each_member's_sign": {"agree": 3, "disagree": 0}, "on_each_pair's_order": {"agree": 0, "disagree": 0, "too_close_to_tell": 3}, "mean_difference": 0.47, "mean_absolute_difference_as_percent_of_the_mean_size": 7.1, "mean_absolute_difference_in_changes_between_members_as_percent_of_their_mean_size": null}, "B2GP-PLYP-D3(BJ) against ωB97M-V": {"on_each_member's_sign": {"agree": 3, "disagree": 0}, "on_each_pair's_order": {"agree": 0, "disagree": 0, "too_close_to_tell": 3}, "mean_difference": 0.393, "mean_absolute_difference_as_percent_of_the_mean_size": 5.9, "mean_absolute_difference_in_changes_between_members_as_percent_of_their_mean_size": null}, "CCSD(T) against ωB97M-V": {"on_each_member's_sign": {"agree": 2, "disagree": 0}, "on_each_pair's_order": {"agree": 0, "disagree": 0, "too_close_to_tell": 1}, "mean_difference": 0.165, "mean_absolute_difference_as_percent_of_the_mean_size": 2.5, "mean_absolute_difference_in_changes_between_members_as_percent_of_their_mean_size": null}}}, {"quantity": "the adiabatic electron affinity, in eV", "methods_and_checks": ["Single points in PySCF, in a triple-zeta basis with diffuse functions (quadruple zeta for CCSD(T)), on ωB97X-D3(BJ) structures, with a shared spin–orbit shift and, unless the value is vertical, zero-point energy. A member may never have been made. Each ion has the lowest form that any start reached. Other isomers weren't searched for, and may lie lower. The check that follows covers only the members that are marked as within it. On 36 measured adiabatic electron affinities of transition metals' compounds (mostly oxides and carbonyls, with only two halides), ωB97M-V is off by a mean of 0.20 eV (9.8%), which passes the limit of 12% that was set beforehand, as do its trends."], "members": [{"member": "Mo(CO)2", "note": "It's within the check. ωB97M-V is 0.37 eV from CCSD(T) for this value, so the main value is unsure. The singlet of Mo(CO)2 lies too close to its triplet to be sure of its spin.", "ωB97M-V": 1.09, "PBE0-D3(BJ)": 1.27, "r²SCAN-D4": 1.39, "B2GP-PLYP-D3(BJ)": 1.35, "CCSD(T)": 1.46}, {"member": "Mo(CO)(PF3)", "note": "The singlet of Mo(CO)(PF3) lies too close to its triplet to be sure of its spin.", "ωB97M-V": 1.37, "PBE0-D3(BJ)": 1.51, "r²SCAN-D4": 1.61, "B2GP-PLYP-D3(BJ)": 1.61, "CCSD(T)": 1.7}, {"member": "Mo(PF3)2", "note": "The singlet of Mo(PF3)2 lies too close to its triplet to be sure of its spin.", "ωB97M-V": 1.65, "PBE0-D3(BJ)": 1.78, "r²SCAN-D4": 1.87, "B2GP-PLYP-D3(BJ)": 1.89}], "agreement": {"margin": 0.05, "all methods": {"on_each_member's_sign": {"agree": 3, "disagree": 0}, "on_each_pair's_order": {"agree": 3, "disagree": 0}}, "PBE0-D3(BJ) against ωB97M-V": {"on_each_member's_sign": {"agree": 3, "disagree": 0}, "on_each_pair's_order": {"agree": 3, "disagree": 0}, "mean_difference": 0.15, "mean_absolute_difference_as_percent_of_the_mean_size": 10.9, "mean_absolute_difference_in_changes_between_members_as_percent_of_their_mean_size": 8.9}, "r²SCAN-D4 against ωB97M-V": {"on_each_member's_sign": {"agree": 3, "disagree": 0}, "on_each_pair's_order": {"agree": 3, "disagree": 0}, "mean_difference": 0.253, "mean_absolute_difference_as_percent_of_the_mean_size": 18.5, "mean_absolute_difference_in_changes_between_members_as_percent_of_their_mean_size": 14.3}, "B2GP-PLYP-D3(BJ) against ωB97M-V": {"on_each_member's_sign": {"agree": 3, "disagree": 0}, "on_each_pair's_order": {"agree": 3, "disagree": 0}, "mean_difference": 0.247, "mean_absolute_difference_as_percent_of_the_mean_size": 18.0, "mean_absolute_difference_in_changes_between_members_as_percent_of_their_mean_size": 3.6}, "CCSD(T) against ωB97M-V": {"on_each_member's_sign": {"agree": 2, "disagree": 0}, "on_each_pair's_order": {"agree": 1, "disagree": 0}, "mean_difference": 0.35, "mean_absolute_difference_as_percent_of_the_mean_size": 28.5, "mean_absolute_difference_in_changes_between_members_as_percent_of_their_mean_size": 14.3}}}, {"quantity": "the peak of the total cross section for ionisation by electrons, in Å²", "methods_and_checks": ["The binary-encounter-Bethe (BEB) model, on PySCF's Hartree–Fock orbitals with its threshold moved to DFT's ionisation energy, or on G₀W₀'s levels from ωB97X-D3(BJ). Both have core potentials beyond Ne. On 1 measured peak cross section of a transition metal's compound, BEB on Hartree–Fock's levels is off by 0.30 Å² (2.0%), but that is too few to judge."], "members": [{"member": "Mo(CO)2", "note": "The singlet of Mo(CO)2 lies too close to its triplet to be sure of its spin.", "BEB on Hartree–Fock's levels": 11.6, "BEB on G₀W₀'s levels": 13.7}, {"member": "Mo(CO)(PF3)", "note": "The singlet of Mo(CO)(PF3) lies too close to its triplet to be sure of its spin.", "BEB on Hartree–Fock's levels": 13.7, "BEB on G₀W₀'s levels": 16.4}, {"member": "Mo(PF3)2", "note": "The singlet of Mo(PF3)2 lies too close to its triplet to be sure of its spin.", "BEB on Hartree–Fock's levels": 15.9, "BEB on G₀W₀'s levels": 19.3}], "agreement": {"BEB on G₀W₀'s levels against BEB on Hartree–Fock's levels": {"on_each_member's_sign": {"agree": 3, "disagree": 0}, "on_each_pair's_order": {"agree": 3, "disagree": 0}, "mean_difference": 2.73, "mean_absolute_difference_as_percent_of_the_mean_size": 19.9, "mean_absolute_difference_in_changes_between_members_as_percent_of_their_mean_size": 30.2}}}, {"quantity": "the mean static electronic polarisability, in Å³", "methods_and_checks": ["ωB97M-V without its VV10 term, in PySCF, with all electrons in x2c-TZVPPall and diffuse functions. The polarisability is the electronic part alone, from the dipole in small static fields. The check that follows covers only the members that are marked as within it. On 16 measured polarisabilities (of hydrides, halides, three metallocenes and OsO4), ωB97M-V is off by a mean of 0.31 Å³ (3.6%), which passes the limit of 6% that was set beforehand, as do its trends."], "members": [{"member": "Mo(CO)2", "note": "The singlet of Mo(CO)2 lies too close to its triplet to be sure of its spin.", "ωB97M-V": 12.5}, {"member": "Mo(CO)(PF3)", "note": "The singlet of Mo(CO)(PF3) lies too close to its triplet to be sure of its spin.", "ωB97M-V": 13.4}, {"member": "Mo(PF3)2", "note": "The singlet of Mo(PF3)2 lies too close to its triplet to be sure of its spin.", "ωB97M-V": 14.5}]}]}